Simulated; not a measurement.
{"material": "amorphous Si₇₅Ba₁₅Al₁₀ oxynitride with 16% N", "nominal_atomic_percent": {"Al": 3.75, "Ba": 5.62, "N": 10.0, "O": 52.5, "Si": 28.12}, "how_its_cells_were_made": "The learned potential PET-MAD-S 1.6 cooled 6 melts of about 99 atoms (starting temperature 3800 to 4300 K) at 83 to 96 K/ps, with its pressure corrected to DFT's, to 45% of their starting temperature, and then to 300 K in a few ps. VASP, in r²SCAN+rVV10 without spin, then relaxed each glass's atoms and volume at 0 K. Springs kept the hot anions from pairing. So fast a quench leaves more disorder than a real glass has, and the composition may really crystallise or unmix.", "cell": "Number 1 of 6. One cell's values scatter about the glass's.", "atoms_in_the_cell": {"Al": 4, "Ba": 6, "N": 10, "O": 53, "Si": 28}, "structure": {"method": "A learned potential's quench, last relaxed in r²SCAN+rVV10 by our DFT code.", "cubic_cell_side_angstrom": 11.133, "positions_angstrom": {"Al": [[5.45, 10.27, 5.46], [9.09, 7.65, 3.0], [10.18, 9.13, 8.46], [8.54, 3.88, 3.71]], "Ba": [[5.51, 8.2, 8.38], [2.89, 5.6, 10.95], [1.82, 10.2, 5.74], [1.9, 9.0, 10.38], [7.95, 7.38, 0.13], [10.68, 3.26, 6.89]], "N": [[4.28, 7.41, 3.54], [3.66, 4.14, 7.78], [1.25, 5.28, 8.21], [2.24, 3.49, 2.98], [8.71, 3.17, 8.72], [4.33, 3.09, 5.02], [7.23, 7.3, 3.21], [3.37, 5.9, 6.02], [9.84, 0.5, 3.15], [2.38, 3.02, 0.16]], "O": [[9.68, 6.47, 1.78], [5.24, 2.1, 7.39], [8.43, 2.34, 4.45], [4.38, 9.47, 10.38], [5.26, 6.34, 10.19], [3.83, 1.71, 9.57], [10.28, 1.08, 8.99], [9.56, 5.0, 10.77], [7.19, 0.51, 2.82], [9.17, 9.1, 2.05], [0.43, 5.34, 4.27], [6.63, 4.91, 0.61], [8.48, 5.31, 4.78], [0.52, 4.7, 1.24], [2.7, 9.64, 2.8], [7.77, 0.71, 9.67], [1.91, 3.72, 5.67], [5.9, 6.26, 5.32], [6.49, 2.53, 1.51], [11.12, 2.78, 4.22], [9.25, 9.46, 9.89], [2.3, 7.42, 1.49], [1.54, 0.66, 9.82], [1.41, 0.64, 3.38], [4.42, 8.52, 6.0], [1.09, 1.21, 7.15], [9.12, 9.4, 7.15], [0.53, 10.06, 8.27], [6.22, 0.92, 5.16], [3.2, 7.08, 8.59], [5.38, 0.14, 1.0], [10.22, 7.7, 4.26], [8.44, 10.7, 5.01], [8.45, 0.89, 7.21], [1.69, 7.69, 4.21], [7.49, 5.51, 9.35], [9.75, 5.54, 8.11], [4.02, 0.25, 5.87], [4.58, 4.17, 2.28], [5.5, 3.66, 9.67], [6.96, 9.73, 10.81], [9.29, 3.93, 2.17], [4.5, 1.61, 2.88], [6.61, 9.99, 6.79], [10.97, 7.64, 8.93], [5.79, 9.62, 3.89], [5.6, 8.6, 1.46], [0.25, 7.0, 6.41], [6.85, 4.54, 3.25], [9.15, 0.09, 0.62], [0.27, 2.13, 1.67], [2.66, 0.37, 0.86], [0.41, 10.26, 1.51]], "Si": [[2.79, 5.77, 7.75], [6.14, 4.04, 1.85], [3.47, 4.16, 6.07], [4.97, 1.63, 5.84], [10.03, 4.99, 1.22], [1.85, 10.83, 2.1], [4.4, 7.06, 5.25], [7.09, 5.97, 4.25], [0.05, 6.37, 7.94], [9.92, 10.5, 1.86], [8.13, 10.53, 6.59], [1.38, 3.3, 1.43], [8.93, 4.68, 9.26], [2.64, 1.51, 10.69], [8.3, 0.8, 3.98], [0.36, 6.91, 4.79], [8.32, 10.61, 10.53], [2.74, 7.95, 2.92], [3.89, 3.06, 3.31], [5.46, 9.81, 0.35], [8.73, 1.55, 8.67], [5.89, 1.14, 2.13], [0.6, 0.55, 8.5], [0.02, 1.53, 3.14], [5.76, 8.27, 3.06], [1.2, 3.92, 4.24], [6.15, 5.04, 10.15], [4.49, 2.88, 8.61]]}}, "density": {"method": "The volume that VASP's r²SCAN+rVV10 gave after the learned potential's quench.", "known_error": "It was 4% from the measured density (root mean square) in 45 oxide glasses and dense films.", "g_per_cm3": 3.26}, "thermal_conductivity": {"method": "Calculated by the harmonic theory of Allen and Feldman, in r²SCAN+rVV10 without spin, by our plane-wave PAW DFT code. That relaxed the cell's atoms again at its volume, to 0.003 eV/Å, and found its force constants by perturbation theory, at 500 eV and Γ. They were interpolated to 4×4×4 wavevectors, with the long-ranged forces of the Born charges. A mode's diffusivity sums its couplings to the others by the heat flux, and we gave that sum's delta function a Gaussian's standard deviation of 1.4 meV, which is four spacings of the lower half of the modes. The modes have Bose–Einstein statistics, and the structure is frozen at every temperature. Anharmonicity, the long free paths of sound waves, any electrons' heat and a film's interfaces are left out.", "known_error": "It usually reads low, and it failed its check on films. For about 55 bulk oxide glasses at room temperature, it gave a median 0.8 of the measured value, and 0.65 to 1.1 for eight in ten. About a quarter of those were measured as diffusivities, which we multiplied by our own heat capacities. For 19 oxide and nitride films the median was 0.8 too, but that range was 0.5 to 1.6, and it predicted the changes between one laboratory's films no better than assuming none. In–Zn and In–Ga–Zn oxides read 0.45 to 0.75, and no oxide of Hf or Zr could be checked. Other temperatures are nearly unchecked, and the cold values can be much lower still, as Si₃N₄'s was at 100 K.", "at_300_k_w_per_m_k": 0.836, "along_x_y_and_z_at_300_k_w_per_m_k": [0.812, 0.897, 0.798], "by_temperature_w_per_m_k": {"100 K": 0.387, "150 K": 0.557, "200 K": 0.679, "250 K": 0.768, "300 K": 0.836, "400 K": 0.928, "500 K": 0.985, "600 K": 1.02}}, "dielectric_response": {"method": "Perturbation theory in r²SCAN+rVV10 by our DFT code, on a shifted 2×2×2 mesh, with the ions' part from the harmonic modes at Γ. One soft mode can dominate that part in a cell.", "known_error": "These weren't themselves checked against measurements. In 356 oxide cells both constants were a median 2% above those of a method in VASP, whose static constant erred by about 25% against measured oxides. That one was 1.6 to 1.8 times too high for five of nine films with much La or Zr, and only 0.4 to 0.6 of the four highest measured constants, those of Nb₂O₅, SrTa₂O₆, LaLuO₃ and a bismuth borate.", "electronic_dielectric_constant": 2.75, "static_dielectric_constant": 7.12, "mean_born_charges_e": {"Al": 2.74, "Ba": 2.65, "N": -2.1, "O": -1.8, "Si": 3.21}}, "run_times": ["r²SCAN+rVV10 relaxation, perturbation theory with a field and Allen–Feldman sums in our DFT code (101 atoms): 400 s on 16 vCPUs (AMD EPYC)."]}